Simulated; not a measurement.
{"formula": "Na3PS4", "space_group": "P-42_1c", "property": "relaxed structure and ground state", "method": {"name": "r²SCANh", "program": "dft", "in_general": "The crystal is relaxed with density functional theory in a plane-wave PAW code, using r²SCANh, a hybrid of r²SCAN with a tenth of exact exchange, with spin. DFT starts from a learned potential's guess (PET-MAD or PET-OMat) where that lies near the starting structure, and from the starting structure too where the guess goes far. A few collinear magnetic orders are tried wherever a moment survives, and the relaxation keeps the starting symmetry unless such an order lowers it. All this is at 0 K, for perfectly ordered crystals, without zero-point energy, spin–orbit coupling, a Hubbard U or long-range dispersion forces. Here r²SCAN relaxes each crystal first and searches its magnetic orders. r²SCANh then relaxes it again on a coarser k-mesh, and its energy is corrected to the usual mesh by the change that r²SCAN shows between the two. That leaves an error of about 2 meV per atom in an insulator, and up to 20 in a metal. Where both functionals give a crystal no moments and a gap of over 0.15 eV, and r²SCAN shows that the coarser mesh displaces its structure, that is corrected in the same way."}, "structure": {"cell": {"a": 6.921, "c": 7.105}, "sites": [["Na", "2a", 0, 0, 0], ["Na", "4d", 0, 0.5, 0.0846], ["P", "2b", 0, 0, 0.5], ["S", "8e", 0.1508, 0.191, 0.3351]], "relaxed_in": "r²SCANh", "starting_structure": "a measured one from the Crystallography Open Database", "before_relaxation": {"space_group": "P-42_1c", "cell": {"a": 6.959, "c": 7.083}, "sites": [["Na", "2a", 0, 0, 0], ["Na", "4d", 0, 0.5, 0.0719], ["P", "2b", 0, 0, 0.5], ["S", "8e", 0.1545, 0.1859, 0.3339]]}}, "values": {"volume_Å3_per_atom": 21.27, "density_g_per_cm3": 2.23, "formation_energy_eV_per_atom": -1.074, "band_gap_eV": 3.37, "least_direct_gap_eV": 3.37, "magnetic_order": "none"}, "measured": ["Measured at 300 K: a = 6.959 Å and c = 7.083 Å (Nishimura et al., Journal of Materials Chemistry A, 2017; COD 7229732). The relaxed volume is 0.8% smaller. In the measured cell, the relaxed fractional coordinates put every atom within 0.09 Å of its measured place."], "notes_on_the_results": {"notes": ["Relaxed Na₃PS₄: space group P-42_1c, 16 atoms in the primitive cell, 21.27 Å³ per atom, 2.23 g/cm³", "Neighbours: Na1 has 8 S (4 at 2.92 and 4 at 3.43 Å) [NaS₈ triangular dodecahedron]. Na2 has 6 S (2 at 2.81 and 4 at 2.97 Å). P has 4 S at 2.05 Å. S has 1 P at 2.05 Å and 5 Na (4 at 2.81 to 2.97 and 1 at 3.43 Å). The shortest Na–Na distance is 3.51 Å and Na–P 3.51 Å.", "Formation energy: −1.074 eV per atom, from bcc Na (space group Im-3m), black P (space group Cmce; measured enthalpies usually start from red P or else from white P, which lies higher) and orthorhombic S₈ (space group Fddd).", "Magnetism: no moments.", "r²SCAN had relaxed the crystal to 21.32 Å³ per atom.", "Band gap (r²SCANh): 3.37 eV, direct, at Γ. On this structure r²SCAN's gap is 2.71 eV, and direct."]}, "run_times": {"this_calculation": ["r²SCAN single point, 4 runs (16 atoms): from 10 s (36 k-points, spin-polarised) to 27 s (108 k-points) on 4 vCPUs, summing to 73 s.", "r²SCAN relaxation (16 atoms, 36 k-points, 5 steps): 11 s on 4 vCPUs (AMD EPYC).", "r²SCANh relaxation (16 atoms, 3×3×3 k-mesh, 4 steps): 74 s on 16 vCPUs (Intel Xeon).", "r²SCAN single point with band energies (16 atoms, 36 k-points, bands at 42 k-points): 10 s on 16 vCPUs (Intel Xeon).", "r²SCAN single point with band energies (16 atoms, 36 k-points, bands at 3 k-points): 23 s on 4 vCPUs (Intel Xeon).", "r²SCANh single point (16 atoms, 32 k-points): 17 s on 16 vCPUs (Intel Xeon).", "Together these used 34 vCPU-minutes."]}}